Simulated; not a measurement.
{"conductor": "NiSi (MnP type)", "space_group": "Pnma", "grain_boundary": "asymmetric 104° boundary (2 -3 5)/(-1 0 -1)", "guest": "C", "series": ["One C atom in each repeat of the asymmetric 104° boundary (2 -3 5)/(-1 0 -1) of NiSi (MnP type)"], "method_of_the_energies": "Plane-wave PAW DFT in our DFT code, at 0 K, without vibrations or spin–orbit coupling. The periodic cell has 322 atoms, and two boundaries about 15 Å apart, which an inversion makes alike. r²SCAN relaxed its atoms (to 0.015 eV/Å, on a coarser mesh, and without the program's test for saddles) and its third vector. The energies are single points on a mesh of 16 k-points in the whole zone, in a single layer along the normal, with a Gaussian smearing of 0.15 eV extrapolated to none, and with the search for lower electronic states on. Those in PBEsol and RPBE are on r²SCAN's structures, scaled evenly to each method's own bulk volume. The plane waves fade out smoothly around 540 eV in r²SCAN, 510 eV in PBEsol and 510 eV in RPBE. The segregation energy is the cost of moving the guest to the boundary from the perfect crystal, so a negative one favours the boundary. In the perfect crystal the guest is taken as an added atom, and has the lowest of 3 forms that r²SCAN relaxed, in holes that a learned potential proposed. That cell is fixed, and has 144 sites and 74 k-points. Any of the host's formula units that are gained or lost count at the bulk's energy. The clean boundary has the same cutoffs and k-points.", "method_of_the_resistance": "Landauer transmission at zero bias between two semi-infinite perfect crystals, from plane-wave PAW DFT in our DFT code, in r²SCAN, PBEsol and LAK (the meta-GGA of Lebeda, Aschebrock and Kümmel), all on one structure. The junction's potential comes from a slab of 482 atoms, with about 15 Å or more of each crystal, k-points that span 38 Å or more, a Gaussian smearing of 0.1 eV and no search for lower electronic states. Each crystal's potential comes from a bulk run of its own. The plane waves fade out smoothly around 540 eV in r²SCAN, 510 eV in PBEsol and 570 eV in LAK. The conductance per area, G, is averaged over the electrons' energies at 300 K, with the atoms at rest, and is summed over 38 inequivalent k-points in r²SCAN, on a fixed mesh of 12×6. With G₁ and G₂ the perfect crystals' ballistic conductances, the specific resistance is 1/G − (1/G₁ + 1/G₂)/2, a formula that takes the arriving electrons' directions to be randomised. 1 fΩ m² is 10⁻¹⁵ Ω m². The junction is one boundary of the periodic cell, cut midway to the next on each side, and not relaxed again. The program's second, refined self-consistent run was left out.", "structure_found_by": "The clean boundary is the lowest that r²SCAN relaxed after a search on learned potentials. The learned potential PET-MAD relaxed one C atom in each of 259 of the boundary's holes, which gave 147 unlike sites that lie within 4 Å of its plane and beside a disturbed atom. This series takes that potential's three lowest, and others spread evenly over its ranks. This one was number 1 from the lowest, and r²SCAN relaxed it, with no annealing. The guests repeat with the cell.", "tests": "For three lone O and C atoms at such boundaries in Ru and Cu, finer meshes at the boundary changed the segregation energy by at most 0.025 eV (2.5%). A finer sum over k-points, with 15 Å of each crystal in place of 11, changed the added resistance by at most 3% of itself. Thicker grains weren't tested with a guest. Without one, grains about 1.7 times as thick changed the resistance by 7% in MoSi2, by 4% in Cu and by under 2% in seven other conductors. On 15 ordered grain boundaries in 11 conductors, 25 Å of each crystal in the slab changed the resistance by at most 0.5%. As a second code, SIESTA with TBtrans repeated 21 of our smaller general boundaries and faults in PBEsol, on the same structures and by the same formula. Of those, 9 had guests, and all were drawn at random. Our DFT code's whole resistance differed from SIESTA's by a median 0.9%, and by at most 19%.", "lab_check": "We found no usable measurement of what a known amount of an impurity adds to a boundary's resistance. On elemental metals' clean boundaries this method missed its lab check, as in earlier studies, since real polycrystals resisted up to several times as much. These energies haven't been compared with measurements.", "geometry": {"chosen": "At random, from the boundaries with unlike planes on the two sides that fit a small periodic cell, are turned by over 15° and lie over 10° from a symmetric one. It stands for a general boundary, but isn't a draw from a real film's.", "lower grain": {"plane": "(2 -3 5)", "along_x": "[1 -1 -1]"}, "upper grain": {"plane": "(-1 0 -1)", "along_x": "[1 -1 -1]"}, "disorientation_deg": 104, "that_smallest_equivalent_rotation's_axis_from_the_boundary's_normal_deg": 90, "largest_strain_of_either_grain_in_the_plane_percent": 0.02, "r²SCAN_lattice_constants_A": [5.111, 3.345, 5.569]}, "doubts": ["Some of these results are doubtful; see the notes after them."], "guests_per_nm2": 0.79, "segregation_energy_eV": {"r²SCAN": -1.67, "PBEsol": -1.48, "RPBE": -1.5}, "resistance": {"r²SCAN": {"specific_resistance_fOhm_m2": 1.94, "conductance_per_fOhm_m2": 0.2769, "perfect_crystal's_ballistic_conductance_per_fOhm_m2": {"lower grain": 0.578, "upper grain": 0.624}, "percent_of_channels_reflected": {"lower grain": 52.0, "upper grain": 55.6}, "percent_that_must_reflect_for_want_of_a_channel_at_the_same_wavevector_of_this_cell": {"lower grain": 2.0, "upper grain": 9.0}, "change_in_the_resistance_on_every_other_k_point_percent": -2.6}, "PBEsol": {"specific_resistance_fOhm_m2": 1.86, "conductance_per_fOhm_m2": 0.2848, "perfect_crystal's_ballistic_conductance_per_fOhm_m2": {"lower grain": 0.584, "upper grain": 0.632}, "percent_of_channels_reflected": {"lower grain": 51.2, "upper grain": 54.9}, "percent_that_must_reflect_for_want_of_a_channel_at_the_same_wavevector_of_this_cell": {"lower grain": 2.0, "upper grain": 10.0}, "change_in_the_resistance_on_every_other_k_point_percent": -1.5}, "LAK": {"specific_resistance_fOhm_m2": 2.01, "conductance_per_fOhm_m2": 0.2712, "perfect_crystal's_ballistic_conductance_per_fOhm_m2": {"lower grain": 0.574, "upper grain": 0.617}, "percent_of_channels_reflected": {"lower grain": 52.8, "upper grain": 56.1}, "percent_that_must_reflect_for_want_of_a_channel_at_the_same_wavevector_of_this_cell": {"lower grain": 2.0, "upper grain": 9.0}, "change_in_the_resistance_on_every_other_k_point_percent": -2.0}}, "its_range_across_methods_as_percent_of_their_mean": 7.3, "resistivity_that_one_such_boundary_across_a_line_every_10_nm_would_add_uOhm_cm": {"r²SCAN": 19.4, "PBEsol": 18.6, "LAK": 20.1}, "the_clean_boundary": {"r²SCAN_energy_J_m2": 0.93, "specific_resistance_fOhm_m2": {"r²SCAN": 1.94, "PBEsol": 1.85, "LAK": 2.01}}, "added_resistance": {"fOhm_m2": {"r²SCAN": 0.01, "PBEsol": 0.01, "LAK": 0.0}, "as_percent_of_the_clean": {"r²SCAN": 0.3, "PBEsol": 0.8, "LAK": -0.1}, "agreement": "It's within our margin of 1.5% in every method.", "fOhm_m2_on_every_other_k_point": {"r²SCAN": -0.01, "PBEsol": -0.01, "LAK": -0.02}}, "the_boundary": {"about": "In r²SCAN, against the perfect crystal with as many atoms. An atom is disturbed if its dozen or so nearest neighbours lie, as a root mean square, over 0.23 Å from their places on either side, where one of the wrong element counts as missing. Those counts, the distances and the holes are of the host's atoms alone. A guest's neighbours reach to 1.25 times its shortest bond to another element, allowing for the atoms' sizes.", "guests": [{"height_over_the_boundary's_plane_A": -1.2, "neighbours_A": [["Si", 1.84], ["Si", 1.91], ["Si", 1.94], ["Si", 1.99], ["Ni", 2.22]], "Voronoi_volume_A3": 9.7, "Bader_charge_e": -2.67}], "the_guest_in_the_bulk": {"sort": "an added atom", "neighbours_A": [["Si", 1.82], ["Si", 1.9], ["Ni", 1.9], ["Ni", 1.93], ["Ni", 2.0], ["Si", 2.22]], "Voronoi_volume_A3": 8.2, "Bader_charge_e": -2.14}, "farthest_that_a_host_atom_moved_A": 0.53, "with_the_guests": {"repeat's_area_A2": 126.4, "excess_volume_A3_per_A2": 0.26, "disturbed_atoms_per_nm2": 49.0, "thickness_of_their_layer_A": 6.9, "change_in_pairs_within_2.52_A_per_nm2": {"Si–Si": 1.6, "Si–Ni": -16.6, "Ni–Ni": 7.1}, "shortest_distances_A": {"Si–Si": {"here": 2.3, "in_the_bulk": 2.65}, "Si–Ni": {"here": 2.2, "in_the_bulk": 2.26}, "Ni–Ni": {"here": 2.48, "in_the_bulk": 2.64}}, "roomiest_hole's_distance_to_its_atoms_A": {"here": 2.18, "in_the_bulk": 1.93}}, "clean": {"repeat's_area_A2": 126.4, "excess_volume_A3_per_A2": 0.2, "disturbed_atoms_per_nm2": 48.3, "thickness_of_their_layer_A": 6.7, "change_in_pairs_within_2.52_A_per_nm2": {"Si–Si": 1.6, "Si–Ni": -14.2, "Ni–Ni": 7.9}, "shortest_distances_A": {"Si–Si": {"here": 2.36, "in_the_bulk": 2.65}, "Si–Ni": {"here": 2.2, "in_the_bulk": 2.26}, "Ni–Ni": {"here": 2.42, "in_the_bulk": 2.64}}, "roomiest_hole's_distance_to_its_atoms_A": {"here": 2.14, "in_the_bulk": 1.93}}}, "structure": {"repeat_in_the_plane_A": [[8.2657, 0.0, 0.0], [-1.4951, 15.2944, 0.0]], "lower_crystal": {"fills_the_heights_below_A": -0.118, "vectors_A": [[8.2657, 0.0, 0.0], [-1.4951, 15.2944, 0.0], [-1.8056, -5.7854, 0.753]], "atoms_A": [["Ni", 1.234, 1.689, 2.041], ["Ni", 3.964, 3.693, -0.242], ["Ni", 5.085, 5.758, 0.972], ["Ni", 2.355, 3.754, 3.254], ["Si", 4.046, 1.32, 0.018], ["Si", 1.943, 3.712, 0.986], ["Si", 2.272, 6.127, 2.994], ["Si", 4.376, 3.735, 2.026]]}, "atoms_between_A": [["Si", 3.99, 1.329, -0.039], ["Si", 2.781, 13.966, 0.039], ["Si", 3.814, 9.484, 0.312], ["Ni", 6.954, 11.545, 0.344], ["Ni", 2.871, 11.593, 0.382], ["Si", 1.23, -0.01, 0.494], ["Ni", 0.713, 13.191, 0.618], ["Ni", 4.885, 13.261, 0.66], ["Si", 0.9, 8.211, 0.804], ["Si", 1.875, 3.718, 0.83], ["Ni", 5.033, 5.78, 0.872], ["Ni", 0.94, 5.831, 0.897], ["Si", 0.815, 10.83, 0.897], ["Ni", 7.115, 7.42, 1.27], ["Ni", 3.018, 7.48, 1.27], ["Si", 7.321, 2.389, 1.368], ["Si", 6.223, 9.547, 1.392], ["Si", 7.137, 5.027, 1.405], ["Ni", 1.779, 15.258, 1.705], ["Ni", 7.46, 0.033, 1.743], ["Si", 6.948, 13.238, 1.856], ["Si", 4.306, 3.736, 1.881], ["Ni", 5.257, 1.638, 1.912], ["Ni", 1.195, 1.709, 1.929], ["Si", 3.901, 14.582, 2.36], ["Si", 4.122, 11.934, 2.397], ["Si", 5.093, 7.431, 2.462], ["Ni", 0.018, 9.502, 2.599], ["Ni", 4.209, 9.556, 2.609], ["Si", 1.126, 13.258, 2.883], ["Ni", 2.066, 11.157, 2.935], ["Si", 2.164, 6.174, 2.941], ["Ni", 6.239, 11.215, 2.945], ["Ni", 2.266, 3.796, 3.084], ["Ni", 6.347, 3.676, 3.11], ["Si", 3.214, 1.681, 3.129], ["Si", 2.166, 8.805, 3.132], ["Ni", 0.097, 5.404, 3.391], ["Ni", 4.289, 5.409, 3.403], ["Si", 7.497, 7.526, 3.583], ["Si", 0.234, 3.052, 3.619], ["Si", 0.442, 0.346, 3.674], ["Ni", 3.169, 13.249, 4.123], ["Ni", -0.89, 13.275, 4.125], ["Si", 0.042, 11.17, 4.14], ["Si", 5.583, 1.646, 4.181], ["Ni", 5.152, 14.886, 4.345], ["Ni", 1.065, 14.955, 4.348], ["Si", 6.311, 5.367, 4.588], ["Si", 5.286, 12.545, 4.696], ["Si", 5.437, 9.921, 4.697], ["Ni", 5.494, 7.537, 4.729], ["Ni", 1.313, 7.474, 4.74], ["Si", 3.437, 4.058, 5.104], ["Si", 3.415, 6.729, 5.15], ["Ni", 7.63, 1.758, 5.228], ["Ni", -0.724, 9.159, 5.229], ["Ni", 3.396, 9.094, 5.27], ["Si", 2.436, 11.242, 5.271], ["Ni", 3.564, 1.71, 5.368], ["Si", 0.359, 5.377, 5.699], ["Si", 3.075, 14.918, 5.7], ["Ni", 5.535, 3.319, 5.714], ["Ni", 1.374, 3.292, 5.756], ["Si", 1.463, 1.026, 5.902], ["Si", 0.428, 13.61, 6.157], ["Ni", 0.36, 11.293, 6.41], ["Ni", 4.472, 11.189, 6.412], ["Si", 1.395, 9.179, 6.474], ["Si", 5.779, 15.166, 6.532], ["Ni", 6.551, 12.784, 6.584], ["Ni", 2.435, 5.391, 6.721], ["Ni", 6.561, 5.424, 6.816], ["Si", 6.776, 7.773, 6.894], ["Ni", 2.539, 12.933, 6.911], ["Si", 7.545, 3.242, 6.919], ["Ni", 4.643, 7.064, 7.049], ["Si", 6.562, 10.424, 7.074], ["C", -0.6, 14.951, 7.111], ["Ni", 0.689, 7.116, 7.121], ["Si", 4.604, 1.868, 7.36], ["Si", 4.472, 4.51, 7.414], ["Si", 4.12, 9.29, 7.791], ["Ni", 3.921, 15.063, 7.852], ["Si", 4.756, 12.846, 8.011], ["Si", 1.845, 3.649, 8.128], ["Si", 2.878, 6.867, 8.349], ["Si", 1.246, 11.055, 8.476], ["Ni", 6.25, 14.389, 8.724], ["Si", 1.661, 0.048, 8.735], ["Ni", -0.842, 11.716, 8.826], ["Ni", 3.407, 11.31, 8.854], ["Ni", 2.088, 8.954, 8.864], ["Ni", 6.177, 8.861, 8.865], ["Si", 2.128, 14.164, 8.922], ["Si", 7.203, 4.936, 8.939], ["Si", 0.008, 7.939, 9.046], ["Si", 6.56, 1.337, 9.059], ["Ni", 3.789, 2.998, 9.07], ["Ni", -0.145, 2.916, 9.071], ["Ni", 1.046, 5.714, 9.146], ["Ni", 5.137, 5.756, 9.161], ["Ni", 4.626, 0.675, 10.222], ["Ni", 5.473, 12.618, 10.303], ["Ni", 1.406, 12.515, 10.305], ["Ni", 0.207, 9.805, 10.354], ["Ni", 4.271, 9.579, 10.399], ["Si", -0.643, 13.504, 10.409], ["Ni", 0.351, 0.672, 10.421], ["Ni", 5.935, 3.624, 10.45], ["Si", 2.515, 1.614, 10.485], ["Si", 6.345, 10.543, 10.512], ["Ni", 1.754, 3.747, 10.523], ["Ni", 7.209, 6.643, 10.527], ["Ni", 3.035, 6.748, 10.566], ["Si", 5.17, 7.539, 10.642], ["Si", 3.87, 4.609, 10.7], ["Si", 5.062, 14.899, 10.923], ["Si", 3.477, 11.741, 11.087], ["Si", 2.202, 8.851, 11.185], ["Si", 7.943, 2.759, 11.313], ["Si", 0.977, 5.824, 11.353], ["Si", 2.479, 14.159, 11.615], ["Si", 5.447, 1.961, 11.883], ["Si", -0.13, 8.125, 11.994], ["Si", 1.149, 11.069, 12.016], ["Si", 6.811, 4.995, 12.029], ["Si", 6.505, 12.334, 12.44], ["Si", 1.236, 0.137, 12.47], ["Si", 5.234, 9.294, 12.547], ["Ni", 0.377, 13.254, 12.57], ["Ni", 4.457, 13.293, 12.576], ["Ni", 3.36, 1.0, 12.594], ["Si", 2.635, 3.209, 12.597], ["Si", 3.98, 6.303, 12.671], ["Ni", 7.421, 0.992, 12.712], ["Ni", -0.929, 10.194, 12.713], ["Ni", 4.746, 4.112, 12.782], ["Ni", 3.184, 10.183, 12.797], ["Ni", 6.098, 7.18, 12.807], ["Ni", 1.908, 7.258, 12.858], ["Ni", 0.585, 4.157, 12.871], ["Ni", 2.486, 14.166, 13.988], ["Ni", 6.664, 14.117, 14.014], ["Ni", 1.287, 1.916, 14.077], ["Ni", 5.34, 11.072, 14.126], ["Ni", 5.375, 1.932, 14.129], ["Ni", 2.683, 5.05, 14.191], ["Si", 4.606, 15.04, 14.214], ["Ni", 4.049, 8.086, 14.23], ["Ni", 1.163, 11.099, 14.242], ["Si", 3.283, 12.018, 14.253], ["Ni", 6.758, 5.039, 14.259], ["Ni", -0.139, 8.115, 14.278], ["Si", 7.487, 2.832, 14.286], ["Si", 0.617, 5.953, 14.41], ["Si", 1.995, 8.972, 14.486], ["Si", 0.432, 13.256, 14.842], ["Si", 3.296, 1.004, 14.86], ["Si", -0.899, 10.222, 14.999], ["Si", 4.691, 4.106, 15.022], ["Si", 6.073, 7.19, 15.066]], "upper_crystal": {"fills_the_heights_above_A": 15.321, "vectors_A": [[-1.3541, -3.0589, 0.0], [6.9116, -3.0589, 0.0], [-3.16, 1.3985, 3.7652]], "atoms_A": [["Ni", -1.32, 17.723, 16.464], ["Ni", 1.41, 14.685, 16.522], ["Ni", 2.531, 14.189, 14.179], ["Ni", -0.199, 17.226, 14.121], ["Si", 1.492, 16.478, 18.099], ["Si", -0.611, 15.579, 15.681], ["Si", -0.281, 15.433, 12.543], ["Si", 1.822, 16.332, 14.962]]}}, "notes_on_the_results": {"doubts": ["Atoms in the middle between the two boundaries lie up to 0.2 Å from the crystal's sites, so the junction is strained where it meets the perfect crystals, and a longer cell may give other values.", "In r²SCAN, PBEsol and LAK: a crystal's potential in the slab strays from its bulk's by over 0.15 eV somewhere, so the slab may be too short."]}, "run_times": ["relaxations of the guest in the boundary's holes, on the learned potential PET-MAD (322 atoms): 1,772 s on 32 vCPUs (AMD EPYC).", "r²SCAN relaxation of the boundary with its guest, in our DFT code (322 atoms): 712 s on 16 vCPUs (Intel Xeon).", "r²SCAN single points of the grains' perfect crystals, in our DFT code (8 atoms): 9 s on one H200.", "r²SCAN relaxation of the clean boundary, in our DFT code (320 atoms): 12 s on one H200.", "relaxations of the guest in the perfect crystal's holes, on the learned potential PET-MAD (145 atoms): 252 s on 32 vCPUs (AMD EPYC).", "r²SCAN relaxation of the guest in the perfect crystal, in our DFT code, 3 runs (145 atoms): 12 to 14 s each on one H100.", "r²SCAN single point of the perfect supercell, in our DFT code, 2 runs (144 atoms): 12 to 39 s each on one H200.", "r²SCAN single point of the guest in the perfect crystal, in our DFT code (145 atoms): 65 s on one H100.", "PBEsol relaxation of the bulk, in our DFT code (8 atoms): 23 s on 16 vCPUs (AMD EPYC).", "PBEsol single point of the guest in the perfect crystal, in our DFT code (145 atoms): 40 s on one H100.", "PBEsol single point of the perfect supercell, in our DFT code (144 atoms): 33 s on one H200.", "RPBE relaxation of the bulk, in our DFT code (8 atoms): 23 s on 16 vCPUs (AMD EPYC).", "RPBE single point of the guest in the perfect crystal, in our DFT code (145 atoms): 43 s on one H100.", "RPBE single point of the perfect supercell, in our DFT code (144 atoms): 41 s on one H200.", "r²SCAN single point of the bicrystal with its guests, in our DFT code (322 atoms): 1,202 s on 32 vCPUs (AMD EPYC).", "r²SCAN single points of the grains' perfect crystals, in our DFT code (8 atoms): 22 s on one H100.", "PBEsol single point of the bicrystal with its guests, in our DFT code (322 atoms): 1,168 s on 32 vCPUs (AMD EPYC 9755).", "PBEsol single points of the grains' perfect crystals, in our DFT code (8 atoms): 15 s on one H100.", "RPBE single point of the bicrystal with its guests, in our DFT code (322 atoms): 726 s on 32 vCPUs (AMD EPYC).", "RPBE single points of the grains' perfect crystals, in our DFT code (8 atoms): 19 s on one H100.", "r²SCAN single point of the bicrystal, in our DFT code (320 atoms): 73 s on one H100.", "PBEsol single point of the bicrystal, in our DFT code (320 atoms): 36 s on one H100.", "RPBE single point of the bicrystal, in our DFT code (320 atoms): 36 s on one H100.", "r²SCAN transmission in our DFT code, 2 runs (481 to 482 atoms): 273 to 274 s each on one H100.", "PBEsol transmission in our DFT code, 2 runs (481 to 482 atoms): 293 to 305 s each on one H100.", "LAK transmission in our DFT code, 2 runs (481 to 482 atoms): 511 to 523 s each on one H100.", "r²SCAN relaxation of the boundary with its guests taken out again, in our DFT code (320 atoms): 900 s on 16 vCPUs (AMD EPYC 9755)."]}